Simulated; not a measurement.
{"formula": "ZrF4·3H2O", "space_group": "P-1", "property": "refractive index and optical absorption", "method": {"name": "r²SCAN+rVV10 by independent particles, moved to HSE06's gap, without excitons, local fields, phonons or spin–orbit coupling", "program": "dft", "known_error": "In our tests on three crystals of molecules or rare-gas atoms the refractive index was 6 to 9% too high, partly because their relaxed cells are denser than the measured ones."}, "notes": ["The onsets rest on HSE06's gap, which is too narrow in such crystals, and leave out excitons, which lower a real edge and so take back much of that error, or reverse it. In our two tests, that gap lay 0.3 and 0.4 eV above the measured edge of absorption.", "Coordinates of k are in the reciprocal axes of the conventional cell.", "The remaining notes are on the crystal's structure and ground state.", "In a crystal of molecules, the gap in r²SCAN+rVV10 was typically 35 to 45% narrower than by G₀W₀ in our tests."], "values": {"refractive_index_at_long_wavelengths": 1.52, "electronic_permittivity": 2.31, "refractive_index_at_589_nm": 1.53, "refractive_index_at_589_nm_by_polarisation": {"at 54° from c": 1.49, "at 15° from a": 1.51, "at 36° from c": 1.58}, "birefringence_at_long_wavelengths": 0.085, "birefringence_at_589_nm": 0.087, "abbe_number": 80, "onset_of_direct_absorption_at_1_per_μm_eV": 7.74, "onset_above_band_gap_eV": 0.09, "onset_of_direct_absorption_at_10_per_μm_eV": 8.19, "direct_absorption_at_589_nm_per_μm": 0, "efficiency_of_an_ideal_solar_cell_0.5_μm_thick_by_direct_absorption_percent": 0.0}, "structure": {"cell": {"a": 5.794, "b": 6.538, "c": 7.552, "alpha": 75.69, "beta": 75.8, "gamma": 65.88}, "sites": [["Zr", "2i", 0.1127, 0.1511, 0.2817], ["O", "2i", 0.2247, 0.7008, 0.8815], ["O", "2i", 0.316, 0.3475, 0.3372], ["O", "2i", 0.4735, 0.076, 0.7368], ["H", "2i", 0.2003, 0.7836, 0.9827], ["H", "2i", 0.2414, 0.5442, 0.9416], ["H", "2i", 0.2593, 0.4425, 0.4338], ["H", "2i", 0.3491, 0.0674, 0.6752], ["H", "2i", 0.3848, 0.1631, 0.8382], ["H", "2i", 0.4889, 0.3351, 0.2725], ["F", "2i", 0.16, 0.5863, 0.605], ["F", "2i", 0.1618, 0.8996, 0.1504], ["F", "2i", 0.1695, 1.0039, 0.5607], ["F", "2i", 0.2488, 0.2922, 0.0234]], "relaxed_in": "r²SCAN+rVV10", "starting_structure": "a measured one from the Crystallography Open Database"}, "ground_state": {"method": "r²SCAN+rVV10", "program": "dft", "energy_above_hull_meV_per_atom": 0, "magnetic_order": "none"}, "notes_on_the_results": {"notes": ["Every transition is moved up by 1.48 eV, which makes the least direct gap 7.73 eV, as in HSE06. The band gap in HSE06 is 7.65 eV, and without phonons nothing is absorbed between the two.", "The transition across r²SCAN+rVV10's least direct gap, at a point near k = (0.27, 0.38, 0.17), is forbidden or nearly so: its Kane energy 2|p|²/m is under 0.01 eV. The first transition at that point whose mean Kane energy is 1 eV or more lies 2.47 eV higher.", "Some polarisation reaches 1 per μm at 7.73 eV, and at 8.15 eV all of them do, a spread of 0.43 eV. The first polarisation lies at 32° from b and the last at 38° from c, 83° apart.", "Up to 15 eV, the mean ε₂, smoothed by 0.1 eV, has peaks of 0.42 at 8.2 eV, 1.1 at 9.0 eV, 3.1 at 12.3 eV and 2.6 at 13.1 eV."]}, "run_times": {"this_property": ["HSE06 single point with band energies (28 atoms, 24 k-points, bands at 5 k-points): 16 s on 16 vCPUs (AMD EPYC).", "r²SCAN+rVV10 single point with independent-particle optics (28 atoms, 80 k-points, 142 bands, k·p interpolation between the k-points): 26 s on 16 vCPUs (AMD EPYC).", "r²SCAN+rVV10 single point with independent-particle optics (28 atoms, 80 k-points, 1 k-point for the optics, 58 empty bands): 15 s on 16 vCPUs (AMD EPYC).", "Together these used 15 vCPU-minutes."]}}